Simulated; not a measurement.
{"formula": "MgB2C2", "space_group": "Pnnm", "property": "lattice thermal conductivity", "of": {"temperature_K": 300}, "method": {"name": "the phonons' Boltzmann equation with three-phonon, four-phonon and isotope scattering, and wave-like tunnelling between branches, on forces from r²SCAN", "program": "The DFT code, phono3py 4.13 and FourPhonon 1.3, with our own scripts for the force constants", "known_error": "In our test of r²SCAN near 300 K on 44 crystals that are bonded in three dimensions, it lay typically 13% above single crystals' measured values and 50% above polycrystals', and one in ten was off by a factor of 2."}, "notes": ["The crystal is taken as perfectly ordered, and any mixing of its elements on one kind of site, as in a solid solution, would usually lower the conductivity, and greatly if their masses differ widely.", "The conductivity is a mean over directions, for the perfect lattice as it is at 0 K, whether or not that survives to this temperature.", "The force constants were fitted to the forces in 128 randomly displaced supercells, with Born charges found by perturbation theory with r²SCAN.", "The strongest bonds set the cubic forces' share, which says little of a loosely held atom.", "The carriers' medians are weighted by the heat that each mode carries, and that of the free path needn't be the product of the other two. These medians follow whichever modes still carry the heat, so more scattering can raise them.", "The carriers' speed along a direction is only its part that way, and the figures that name no direction are of the mean.", "Branches are counted from the lowest at each wavevector.", "The phonons' mesh has 945 wavevectors, and a listed mode's share of the heat is that of all its equivalent wavevectors together. The modes nearest Γ also stand for the longer waves that the mesh misses, so their shares, and those of the lowest frequencies, depend on the mesh.", "Tunnelling between branches is in the conductivity, and is left out of the shares of the heat and of the medians.", "The grains' walls are taken to scatter every phonon. The values by axis within one grain have the bulk crystal's tunnelling.", "Wavevectors q are in the reciprocal axes of the conventional cell.", "The remaining notes are on the crystal's structure and ground state.", "The gap in r²SCAN is typically 20 to 30% too narrow, by our tests."], "values": {"conductivity_W_per_m_K": 49, "conductivity_by_axis_W_per_m_K": {"a": 53, "b": 12, "c": 82}, "isotopically_pure_conductivity_W_per_m_K": 56, "conductivity_in_100_nm_grains_W_per_m_K": 32, "conductivity_by_axis_within_one_100_nm_grain_W_per_m_K": {"a": 35, "b": 7.3, "c": 55}, "frequency_below_which_heat_is_carried_in_100_nm_grains_cm-1": {"50%": 403, "90%": 745}, "percent_of_heat_by_the_lowest_three_branches_in_100_nm_grains": 21, "lattice_thermal_diffusivity_mm2_per_s": 22, "isochoric_heat_capacity_MJ_per_m3_K": 2.25, "heat_carriers": {"median_free_path_nm": 22, "median_speed_km_per_s": 7.8, "median_lifetime_ps": 3.5, "percent_of_heat_capacity_that_carries_half_the_heat": 6.3}, "heat_carriers_along_the_best_direction": {"median_speed_km_per_s": 7.2, "median_lifetime_ps": 3.4, "percent_of_heat_capacity_that_carries_half_the_heat": 3.9}, "heat_carriers_along_the_worst_direction": {"median_speed_km_per_s": 4.3, "median_lifetime_ps": 6.9, "percent_of_heat_capacity_that_carries_half_the_heat": 0.57}, "frequency_below_which_heat_is_carried_cm-1": {"50%": 293, "90%": 682}, "percent_of_heat_by_frequency_cm-1": {"0 to 100": 14, "100 to 200": 24, "200 to 300": 12, "300 to 400": 12, "400 to 500": 9, "500 to 600": 13, "600 to 700": 8, "700 to 800": 3, "800 to 900": 3, "over 900": 3}, "percent_of_heat_by_branch": {"1": 7, "2": 14, "3": 18, "4": 4, "5": 5, "6": 4, "7 to 30": 48}, "modes_that_carry_the_most_heat": [{"branch": 3, "at": "q = (0, 0, 1/15)", "equivalent_wavevectors": 2, "frequency_cm-1": 130, "speed_km_per_s": 15, "lifetime_ps": 38, "percent_of_heat": 3.5}, {"branch": 2, "at": "q = (1/9, 0, 0)", "equivalent_wavevectors": 2, "frequency_cm-1": 79, "speed_km_per_s": 9.4, "lifetime_ps": 82, "percent_of_heat": 2.8}, {"branch": 3, "at": "q = (0, 1/7, 1/15)", "equivalent_wavevectors": 4, "frequency_cm-1": 135, "speed_km_per_s": 15, "lifetime_ps": 18, "percent_of_heat": 2.4}, {"branch": 3, "at": "q = (1/9, 0, 0)", "equivalent_wavevectors": 2, "frequency_cm-1": 101, "speed_km_per_s": 11, "lifetime_ps": 47, "percent_of_heat": 2.1}, {"branch": 2, "at": "q = (0, 0, 1/15)", "equivalent_wavevectors": 2, "frequency_cm-1": 78, "speed_km_per_s": 8.9, "lifetime_ps": 61, "percent_of_heat": 1.9}, {"branch": 2, "at": "q = (1/9, 1/7, 0)", "equivalent_wavevectors": 4, "frequency_cm-1": 86, "speed_km_per_s": 8.8, "lifetime_ps": 34, "percent_of_heat": 1.6}, {"branch": 3, "at": "q = (1/9, 1/7, 1/15)", "equivalent_wavevectors": 8, "frequency_cm-1": 162, "speed_km_per_s": 11, "lifetime_ps": 12, "percent_of_heat": 1.5}, {"branch": 2, "at": "q = (0, 1/7, 1/15)", "equivalent_wavevectors": 4, "frequency_cm-1": 84, "speed_km_per_s": 8.5, "lifetime_ps": 34, "percent_of_heat": 1.5}], "heat_capacity_weighted_anharmonic_linewidth_percent_of_frequency": 0.85, "cubic_forces_at_classical_thermal_displacements_percent_of_harmonic": 10, "four_phonon_percent_of_heat_carrying_phonons_scattering": 4, "tunnelling_percent_of_conductivity": 1}, "structure": {"cell": {"a": 4.616, "b": 7.204, "c": 2.766}, "sites": [["Mg", "2a", 0, 0, 0], ["B", "4g", 0.3819, 0.23, 0], ["C", "4g", 0.2869, 0.7205, 0]], "relaxed_in": "r²SCAN", "starting_structure": "a calculated one from the Materials Project"}, "ground_state": {"method": "r²SCAN", "program": "dft", "energy_above_hull_meV_per_atom": 0, "magnetic_order": "none"}, "notes_on_the_results": {"notes": ["The conductivity would be 5% higher without four-phonon scattering, and 1% lower in the relaxation-time approximation.", "Our own correction for the longest sound waves, which phono3py's mesh samples poorly, gives 10% of the conductivity.", "By the fitted force constants, the lowest optical mode at Γ is 152 cm⁻¹, moving the atoms mostly along a, with 50% of its kinetic energy on C and 50% on B; and the lowest mode of the waves that double the cell, at q = (0, 1/2, 0), is 99 cm⁻¹, moving the atoms mostly along a, with 39% of its kinetic energy on C, 37% on B and 24% on Mg.", "A separate calculation of its harmonic spectrum, by frozen waves, found no imaginary mode at its own wavevectors."]}, "run_times": {"this_property": ["Drawing of randomly displaced supercells: 2 s on 4 vCPUs (AMD EPYC).", "r²SCAN single point, 102 runs: from 6 s to 26 s (both of those: 30 atoms, 24 k-points) on 4 vCPUs, summing to 20 min.", "r²SCAN single point, 30 runs: from 6 s (50 atoms, 16 k-points) to 20 s (50 atoms, 36 k-points) on 16 vCPUs, summing to 4.8 min.", "r²SCAN DFPT permittivity and Born charges with their ground state (10 atoms, 168 k-points, further k-points of its own for the field's response): 15 s on 16 vCPUs (AMD EPYC).", "phono3py and FourPhonon, phonon Boltzmann transport with three-phonon scattering and randomly sampled four-phonon processes, after a fit of force constants to given forces (10 atoms, 945 three-phonon q-points): 3.4 min on 16 vCPUs (Intel Xeon).", "Together these used 3.6 vCPU-hours."]}}